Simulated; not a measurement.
{"series": "ZnO with n Cd on cation sites, in a cell of 48 formula units, as a film at +2% strain", "what_changes": "the number n", "about": "These values are gathered from the members' own records, and the series may have further members that aren't given here. A pair of members is compared in the methods that have both. The methods disagree on it if two put it in opposite orders, each by more than any stated margin, and it's otherwise too close to tell if one is within that margin. Signs are counted likewise. A percentage is null where the mean size is within the margin. Agreement between methods doesn't show that they're right.", "quantities": [{"quantity": "the wurtzite phase's gap, in eV", "methods_and_checks": ["DFT, from structures that the learned potential PET-MAD proposed. Each semilocal functional has its own relaxations, and any other method is a single point on those of r²SCAN+rVV10. A film is a bulk cell, strained from its own composition's stress-free wurtzite phase. The gap counts a defect's level. The nearest checks against measurements follow. The HSE06 gap, against AlScN, AlBN, AlYN and ZnMgO films: 12% off on 13 values (mark 10%); the changes are 39% off; 7 of 8 go the right way. This missed our marks."], "members": [{"member": "n = 0 (Zn48O48)", "r²SCAN+rVV10": 1.23, "r²SCAN": 1.27, "PBEsol": 0.74, "LDA": 0.83, "HSE06": 2.57, "G₀W₀@r²SCAN": 3.08}, {"member": "n = 4 (Zn44Cd4O48)", "r²SCAN+rVV10": 1.06, "r²SCAN": 1.11, "PBEsol": 0.59, "LDA": 0.66, "HSE06": 2.37}, {"member": "n = 12 (Zn36Cd12O48)", "r²SCAN+rVV10": 0.8, "r²SCAN": 0.84, "PBEsol": 0.35, "LDA": 0.4, "HSE06": 2.03}], "agreement": {"margin": 0.03, "all methods": {"on_each_member's_sign": {"agree": 3, "disagree": 0}, "on_each_pair's_order": {"agree": 3, "disagree": 0}}, "r²SCAN against r²SCAN+rVV10": {"on_each_member's_sign": {"agree": 3, "disagree": 0}, "on_each_pair's_order": {"agree": 3, "disagree": 0}, "mean_difference": 0.0433, "mean_absolute_difference_as_percent_of_the_mean_size": 4.2, "mean_absolute_difference_in_changes_between_members_as_percent_of_their_mean_size": 2.3}, "PBEsol against r²SCAN+rVV10": {"on_each_member's_sign": {"agree": 3, "disagree": 0}, "on_each_pair's_order": {"agree": 3, "disagree": 0}, "mean_difference": -0.47, "mean_absolute_difference_as_percent_of_the_mean_size": 45.6, "mean_absolute_difference_in_changes_between_members_as_percent_of_their_mean_size": 9.3}, "LDA against r²SCAN+rVV10": {"on_each_member's_sign": {"agree": 3, "disagree": 0}, "on_each_pair's_order": {"agree": 3, "disagree": 0}, "mean_difference": -0.4, "mean_absolute_difference_as_percent_of_the_mean_size": 38.8, "mean_absolute_difference_in_changes_between_members_as_percent_of_their_mean_size": 0.0}, "HSE06 against r²SCAN+rVV10": {"on_each_member's_sign": {"agree": 3, "disagree": 0}, "on_each_pair's_order": {"agree": 3, "disagree": 0}, "mean_difference": 1.29, "mean_absolute_difference_as_percent_of_the_mean_size": 125.6, "mean_absolute_difference_in_changes_between_members_as_percent_of_their_mean_size": 25.6}}}, {"quantity": "the barrier to uniform reversal by the layered hexagonal structure, in meV per formula unit", "methods_and_checks": ["DFT, from structures that the learned potential PET-MAD proposed. Each semilocal functional has its own relaxations, and any other method is a single point on those of r²SCAN+rVV10. A film is a bulk cell, strained from its own composition's stress-free wurtzite phase. A barrier is its top over the starting state, so it leaves out the larger climb from any lower structure on the way. Barriers have no measured values. The nearest checks against measurements follow, for r²SCAN+rVV10. The steepest slope of a uniform reversal's energy against its polarisation, in stress-free cells, against alloy films' coercive fields: 4.0 times as large on 9 values (mark 50%). This missed our marks. In clamped AlScN it's 6 times. Films switch by nuclei and moving walls. That slope's relative changes, against those of coercive fields: the changes are 39% off; 12 of 14 go the right way. This met our marks."], "members": [{"member": "n = 0 (Zn48O48)", "r²SCAN+rVV10": 150.6, "r²SCAN": 154.7, "PBEsol": 155.8, "LDA": 166.5, "HSE06": 190.6, "RPA@r²SCAN": 172.6}, {"member": "n = 4 (Zn44Cd4O48)", "r²SCAN+rVV10": 146.6, "r²SCAN": 150.7, "PBEsol": 152.2, "LDA": 162.5, "HSE06": 185.6}, {"member": "n = 12 (Zn36Cd12O48)", "r²SCAN+rVV10": 136.2, "r²SCAN": 140.7, "PBEsol": 143.1, "LDA": 152.2, "HSE06": 174.4}], "agreement": {"margin": 2.0, "all methods": {"on_each_member's_sign": {"agree": 3, "disagree": 0}, "on_each_pair's_order": {"agree": 3, "disagree": 0}}, "r²SCAN against r²SCAN+rVV10": {"on_each_member's_sign": {"agree": 3, "disagree": 0}, "on_each_pair's_order": {"agree": 3, "disagree": 0}, "mean_difference": 4.23, "mean_absolute_difference_as_percent_of_the_mean_size": 2.9, "mean_absolute_difference_in_changes_between_members_as_percent_of_their_mean_size": 2.8}, "PBEsol against r²SCAN+rVV10": {"on_each_member's_sign": {"agree": 3, "disagree": 0}, "on_each_pair's_order": {"agree": 3, "disagree": 0}, "mean_difference": 5.9, "mean_absolute_difference_as_percent_of_the_mean_size": 4.1, "mean_absolute_difference_in_changes_between_members_as_percent_of_their_mean_size": 11.8}, "LDA against r²SCAN+rVV10": {"on_each_member's_sign": {"agree": 3, "disagree": 0}, "on_each_pair's_order": {"agree": 3, "disagree": 0}, "mean_difference": 15.9, "mean_absolute_difference_as_percent_of_the_mean_size": 11.0, "mean_absolute_difference_in_changes_between_members_as_percent_of_their_mean_size": 0.7}, "HSE06 against r²SCAN+rVV10": {"on_each_member's_sign": {"agree": 3, "disagree": 0}, "on_each_pair's_order": {"agree": 3, "disagree": 0}, "mean_difference": 39.1, "mean_absolute_difference_as_percent_of_the_mean_size": 27.0, "mean_absolute_difference_in_changes_between_members_as_percent_of_their_mean_size": 12.5}}}, {"quantity": "the barrier on the lowest free path found, in meV per formula unit", "methods_and_checks": ["DFT, from structures that the learned potential PET-MAD proposed. Each semilocal functional has its own relaxations, and any other method is a single point on those of r²SCAN+rVV10. A film is a bulk cell, strained from its own composition's stress-free wurtzite phase. A barrier is its top over the starting state, so it leaves out the larger climb from any lower structure on the way. On a free path the rows of atoms needn't reverse in step, so its barrier depends on the cell's size. The main method is r²SCAN+rVV10. The other methods have only the saddle that is highest in the main one. Barriers have no measured values. The nearest checks against measurements follow, for r²SCAN+rVV10. The steepest slope of a uniform reversal's energy against its polarisation, in stress-free cells, against alloy films' coercive fields: 4.0 times as large on 9 values (mark 50%). This missed our marks. In clamped AlScN it's 6 times. Films switch by nuclei and moving walls. That slope's relative changes, against those of coercive fields: the changes are 39% off; 12 of 14 go the right way. This met our marks."], "members": [{"member": "n = 0 (Zn48O48)", "r²SCAN+rVV10": 57.9, "r²SCAN": 53.9, "PBEsol": 52.3, "LDA": 58.6, "HSE06": 53.5}, {"member": "n = 4 (Zn44Cd4O48)", "r²SCAN+rVV10": 54.8, "r²SCAN": 50.9, "PBEsol": 49.5, "LDA": 55.6, "HSE06": 50.7}, {"member": "n = 12 (Zn36Cd12O48)", "r²SCAN+rVV10": 49.7, "r²SCAN": 46.2, "PBEsol": 45.0, "LDA": 50.5, "HSE06": 46.9}], "agreement": {"margin": 2.0, "all methods": {"on_each_member's_sign": {"agree": 3, "disagree": 0}, "on_each_pair's_order": {"agree": 3, "disagree": 0}}, "r²SCAN against r²SCAN+rVV10": {"on_each_member's_sign": {"agree": 3, "disagree": 0}, "on_each_pair's_order": {"agree": 3, "disagree": 0}, "mean_difference": -3.8, "mean_absolute_difference_as_percent_of_the_mean_size": 7.0, "mean_absolute_difference_in_changes_between_members_as_percent_of_their_mean_size": 6.1}, "PBEsol against r²SCAN+rVV10": {"on_each_member's_sign": {"agree": 3, "disagree": 0}, "on_each_pair's_order": {"agree": 3, "disagree": 0}, "mean_difference": -5.2, "mean_absolute_difference_as_percent_of_the_mean_size": 9.6, "mean_absolute_difference_in_changes_between_members_as_percent_of_their_mean_size": 11.0}, "LDA against r²SCAN+rVV10": {"on_each_member's_sign": {"agree": 3, "disagree": 0}, "on_each_pair's_order": {"agree": 3, "disagree": 0}, "mean_difference": 0.767, "mean_absolute_difference_as_percent_of_the_mean_size": 1.4, "mean_absolute_difference_in_changes_between_members_as_percent_of_their_mean_size": 1.2}, "HSE06 against r²SCAN+rVV10": {"on_each_member's_sign": {"agree": 3, "disagree": 0}, "on_each_pair's_order": {"agree": 3, "disagree": 0}, "mean_difference": -3.77, "mean_absolute_difference_as_percent_of_the_mean_size": 7.0, "mean_absolute_difference_in_changes_between_members_as_percent_of_their_mean_size": 19.5}}}, {"quantity": "the polarisation that reverses by the layered hexagonal structure, in μC/cm²", "methods_and_checks": ["DFT, from structures that the learned potential PET-MAD proposed. Each semilocal functional has its own relaxations, and any other method is a single point on those of r²SCAN+rVV10. A film is a bulk cell, strained from its own composition's stress-free wurtzite phase. The nearest checks against measurements follow, for r²SCAN+rVV10. The polarisation, against the remanent one of AlScN, AlBN, AlYN, AlGdN, GaScN and ZnMgO films: 7% off on 15 values (mark 10%); the changes are 37% off; 6 of 6 go the right way. This met our marks."], "members": [{"member": "n = 0 (Zn48O48)", "r²SCAN+rVV10": 76.7, "r²SCAN": 76.2, "PBEsol": 77.3, "LDA": 79.4}, {"member": "n = 4 (Zn44Cd4O48)", "r²SCAN+rVV10": 74.2, "r²SCAN": 74.1, "PBEsol": 75.2, "LDA": 77.1}, {"member": "n = 12 (Zn36Cd12O48)", "r²SCAN+rVV10": 69.5, "r²SCAN": 69.5, "PBEsol": 70.8, "LDA": 72.5}], "agreement": {"margin": 0.3, "all methods": {"on_each_member's_sign": {"agree": 3, "disagree": 0}, "on_each_pair's_order": {"agree": 3, "disagree": 0}}, "r²SCAN against r²SCAN+rVV10": {"on_each_member's_sign": {"agree": 3, "disagree": 0}, "on_each_pair's_order": {"agree": 3, "disagree": 0}, "mean_difference": -0.2, "mean_absolute_difference_as_percent_of_the_mean_size": 0.3, "mean_absolute_difference_in_changes_between_members_as_percent_of_their_mean_size": 6.9}, "PBEsol against r²SCAN+rVV10": {"on_each_member's_sign": {"agree": 3, "disagree": 0}, "on_each_pair's_order": {"agree": 3, "disagree": 0}, "mean_difference": 0.967, "mean_absolute_difference_as_percent_of_the_mean_size": 1.3, "mean_absolute_difference_in_changes_between_members_as_percent_of_their_mean_size": 9.7}, "LDA against r²SCAN+rVV10": {"on_each_member's_sign": {"agree": 3, "disagree": 0}, "on_each_pair's_order": {"agree": 3, "disagree": 0}, "mean_difference": 2.87, "mean_absolute_difference_as_percent_of_the_mean_size": 3.9, "mean_absolute_difference_in_changes_between_members_as_percent_of_their_mean_size": 4.2}}}]}